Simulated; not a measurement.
{"formula": "Ca4Fe9O17", "space_group": "P1", "property": "band gap", "method": {"name": "HSE06, without phonons or spin–orbit coupling", "program": "dft", "known_error": "In our tests on 44 magnetic insulators of 3d metals, HSE06 missed the measured gap, mostly an edge of absorption, by 0.7 eV on average, and was usually too wide."}, "notes": ["Those differ slightly, which adds to the error of any difference between the runs, and can by itself fail a check.", "Whether the gap is direct is judged in the zone of the magnetic cell, which is twice as large as the crystal's primitive cell and folds its bands.", "HSE06 can hold up moments and open a false gap in a compound that is really a metal, as many with one d electron or a mixed valence are.", "The remaining notes are on the crystal's structure and ground state.", "r²SCAN+U can choose the wrong magnetic order, or give one to a crystal that really has none.", "With a U, an order of the d orbitals can distort a crystal far more than it really does."], "caution": "The crystal's structure or ground state is in some doubt; see the notes after the results.", "values": {"band_gap_eV": 0.67, "gap_type": "indirect", "least_direct_gap_eV": 0.94, "sizes_of_the_largest_moments_within_atomic_spheres_μB": {"Fe": 4.02, "O": 0.28}}, "structure": {"cell": {"a": 6.036, "b": 6.038, "c": 11.392, "alpha": 82.4, "beta": 89.9, "gamma": 60.07}, "sites": [["Ca", "1a", 0, 0, 0], ["Ca", "1a", 0.0794, 0.8406, 0.4937], ["Ca", "1a", 0.3329, 0.331, 0.0071], ["Ca", "1a", 0.7455, 0.5092, 0.4846], ["Fe", "1a", 0.0385, 0.2578, 0.2459], ["Fe", "1a", 0.2862, 0.9203, 0.7462], ["Fe", "1a", 0.2927, 0.4219, 0.7382], ["Fe", "1a", 0.3723, 0.5841, 0.2467], ["Fe", "1a", 0.4103, 0.179, 0.4743], ["Fe", "1a", 0.6654, 0.6634, 0.0179], ["Fe", "1a", 0.7038, 0.9209, 0.2451], ["Fe", "1a", 0.791, 0.92, 0.7468], ["Fe", "1a", 0.7944, 0.4182, 0.7546], ["O", "1a", 0.0118, 0.9491, 0.2449], ["O", "1a", 0.1153, 0.186, 0.4231], ["O", "1a", 0.1334, 0.7206, 0.8405], ["O", "1a", 0.1475, 0.2138, 0.8414], ["O", "1a", 0.3681, 0.2342, 0.2232], ["O", "1a", 0.3803, 0.6508, 0.0716], ["O", "1a", 0.3917, 0.4931, 0.4217], ["O", "1a", 0.4425, 0.1172, 0.6479], ["O", "1a", 0.4417, 0.6257, 0.6518], ["O", "1a", 0.6364, 0.2287, 0.841], ["O", "1a", 0.6376, 0.7239, 0.8447], ["O", "1a", 0.6866, 0.9316, 0.069], ["O", "1a", 0.7005, 0.9065, 0.4246], ["O", "1a", 0.7276, 0.5809, 0.2706], ["O", "1a", 0.9342, 0.1198, 0.6529], ["O", "1a", 0.9456, 0.6111, 0.6527], ["O", "1a", 0.9621, 0.3521, 0.0687]], "relaxed_in": "r²SCAN+U (U = 2.5 eV on Fe)", "starting_structure": "a calculated one from the Materials Project"}, "ground_state": {"method": "r²SCAN+U", "program": "dft", "energy_above_hull_meV_per_atom": 13, "band_gap_eV": 0.34, "magnetic_order": "antiferromagnetic", "kind_of_order_is_decided_in_this_method": false}, "notes_on_the_results": {"notes": ["The remaining notes are on the crystal's structure and ground state.", "The crystal's relaxation began in space group C2 with 30 atoms in the primitive cell, and didn't keep that symmetry.", "The magnetic order is undecided, since the lowest states are too close to rank with confidence."]}, "run_times": {"this_property": ["HSE06 single point with band energies (60 atoms, 6 k-points, bands at 6 k-points, spin-polarised): 3.8 min on 32 vCPUs (AMD EPYC).", "PBEsol+U single point, 2 runs (60 atoms, 6 k-points, spin-polarised): 20 to 23 s each on 16 vCPUs (AMD EPYC).", "PBEsol+U search for the lowest filling of the orbitals (60 atoms, 6 k-points, spin-polarised, light settings): 2.8 min on 16 vCPUs (AMD EPYC).", "HSE06 single point with band energies (60 atoms, 6 k-points, bands at 6 k-points, spin-polarised): 27 min on 32 vCPUs (AMD EPYC).", "Together these used 17 vCPU-hours."]}}